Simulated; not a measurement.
{"material": "amorphous Mg₀.₆Hf₀.₄O₁.₄ on 4H-SiC", "family": "amorphous insulators on GaN and silicon carbide", "design": {"channel": "4H-SiC", "host": "Mg", "guest": "Hf", "share": 0.4, "nitrogen": 0}, "what": "one periodic stack of amorphous Mg₀.₆Hf₀.₄O₁.₄ and 4H-SiC(0001), with two interfaces", "formula": "Hf18Mg27C120H24O75Si120", "method": "Quenched from the melt with the learned potential PET-MAD, and partly relaxed in r²SCAN with the channel's inner planes held. The barriers use this stack's line-up, HSE06 edges for the channel, and dielectric-dependent PBE0 edges for the vibrating glass. The channel is two mirrored halves, whose backs are capped with hydrogen and face each other across a gap.", "check_against_measurements": {"summary": "Barriers for holes were compared with 18 photoemission values from three groups, mostly of simple oxides on GaN. A change of insulator within one group's values was 0.63 eV off, against 1.03 eV for predicting no change, but among the metal oxides alone it was hardly better than predicting no change. Barriers for electrons failed the same check (1.6 eV off, no better than no change), and oxynitrides, the interface's own dipole and the other properties are unchecked.", "properties": {"barrier for holes": {"bar": "missed, with an error in a change of 0.63 eV, where 0.5 was allowed and predicting no change gives 1.03", "least_change_taken_as_resolved": "0.65 eV"}}, "failed": {"barrier for electrons": "an error in a change of 1.63 eV, against a bar of 0.50 and 1.60 for predicting no change"}}, "caveats": ["The hybrid's gaps of these glasses can miss those of real films by about 2 eV either way. Silica's is 9.9 eV against a measured 8.9 (Afanas'ev and Stesmans, 2000), and MgO's barriers on GaN are 2.3 eV for holes and 0.1 for electrons, against a measured 1.2 and 2.8 (Supardan and colleagues, 2019)."], "why_null": "On GaN, this method put the conduction edge about 3 eV too low for MgO, and 1.5 eV too high for an oxide of Al and Ti, so it gives no barrier for electrons for insulators like those.", "caution": "Some of these results are doubtful; see the notes after them.", "quench_ps": 13.8, "barriers_ev": {"electrons": null, "holes": 2.303}, "r2scan_gap_at_one_k_point_ev": 2.501, "largest_force_left_ev_angstrom": 0.096, "structure_from_learned_potential": {"lattice_angstrom": [[9.228, 5.328, 0.0], [-9.228, 5.328, 0.0], [0.0, 0.0, 45.413]], "sites_fractional": [["Si", 0.0006, 0.5043, 0.6035], ["Si", 0.169, 0.8353, 0.6037], ["Si", 0.0008, 0.0035, 0.6031], ["Si", 0.1665, 0.3356, 0.6028], ["Si", 0.3332, 0.6704, 0.6036], ["Si", 0.3327, 0.1689, 0.6029], ["Si", 0.4999, 0.503, 0.6029], ["Si", 0.6674, 0.8362, 0.6031], ["Si", 0.5013, 0.0041, 0.6033], ["Si", 0.6685, 0.3378, 0.6041], ["Si", 0.8315, 0.6672, 0.6032], ["Si", 0.8338, 0.1686, 0.6036], ["C", 0.167, 0.6691, 0.5897], ["C", 0.3333, 0.0026, 0.5896], ["C", 0.1668, 0.1692, 0.5894], ["C", 0.3332, 0.5026, 0.5898], ["C", 0.5008, 0.8359, 0.5897], ["C", 0.4997, 0.3355, 0.5899], ["C", 0.6665, 0.6688, 0.5896], ["C", 0.8338, 0.0019, 0.5896], ["C", 0.6682, 0.1704, 0.59], ["C", 0.8345, 0.5032, 0.5896], ["C", 0.0003, 0.8349, 0.5904], ["C", 0.0003, 0.3365, 0.5899], ["Si", 0.1666, 0.667, 0.548], ["Si", 0.3332, 0.0004, 0.548], ["Si", 0.1667, 0.167, 0.5478], ["Si", 0.3332, 0.5005, 0.548], ["Si", 0.5001, 0.8337, 0.548], ["Si", 0.4999, 0.3335, 0.5481], ["Si", 0.6666, 0.667, 0.5479], ["Si", 0.8332, 0.0002, 0.5479], ["Si", 0.667, 0.1674, 0.5482], ["Si", 0.8336, 0.5005, 0.548], ["Si", 0.0, 0.8334, 0.5482], ["Si", 0.9999, 0.334, 0.5481], ["C", 0.1667, 0.5, 0.5343], ["C", 0.3333, 0.8333, 0.5343], ["C", 0.1667, 1.0, 0.5343], ["C", 0.3333, 0.3333, 0.5343], ["C", 0.5, 0.6667, 0.5343], ["C", 0.5, 0.1667, 0.5343], ["C", 0.6667, 0.5, 0.5343], ["C", 0.8333, 0.8333, 0.5343], ["C", 0.6667, 1.0, 0.5343], ["C", 0.8333, 0.3333, 0.5343], ["C", 0.0, 0.6667, 0.5343], ["C", 0.0, 0.1667, 0.5343], ["Si", 0.1667, 0.5, 0.4926], ["Si", 0.3333, 0.8333, 0.4926], ["Si", 0.1667, 1.0, 0.4926], ["Si", 0.3333, 0.3333, 0.4926], ["Si", 0.5, 0.6667, 0.4926], ["Si", 0.5, 0.1667, 0.4926], ["Si", 0.6667, 0.5, 0.4926], ["Si", 0.8333, 0.8333, 0.4926], ["Si", 0.6667, 1.0, 0.4926], ["Si", 0.8333, 0.3333, 0.4926], ["Si", 0.0, 0.6667, 0.4926], ["Si", 0.0, 0.1667, 0.4926], ["C", 0.1667, 0.6667, 0.4787], ["C", 0.3333, 0.0, 0.4787], ["C", 0.1667, 0.1667, 0.4787], ["C", 0.3333, 0.5, 0.4787], ["C", 0.5, 0.8333, 0.4787], ["C", 0.5, 0.3333, 0.4787], ["C", 0.6667, 0.6667, 0.4787], ["C", 0.8333, 0.0, 0.4787], ["C", 0.6667, 0.1667, 0.4787], ["C", 0.8333, 0.5, 0.4787], ["C", 0.0, 0.8333, 0.4787], ["C", 0.0, 0.3333, 0.4787], ["Si", 0.1667, 0.6667, 0.4371], ["Si", 0.3333, 0.0, 0.4371], ["Si", 0.1667, 0.1667, 0.4371], ["Si", 0.3333, 0.5, 0.4371], ["Si", 0.5, 0.8333, 0.4371], ["Si", 0.5, 0.3333, 0.4371], ["Si", 0.6667, 0.6667, 0.4371], ["Si", 0.8333, 0.0, 0.4371], ["Si", 0.6667, 0.1667, 0.4371], ["Si", 0.8333, 0.5, 0.4371], ["Si", 0.0, 0.8333, 0.4371], ["Si", 0.0, 0.3333, 0.4371], ["C", 1.0, 0.5, 0.4234], ["C", 0.1667, 0.8333, 0.4234], ["C", 0.0, 0.0, 0.4234], ["C", 0.1667, 0.3333, 0.4234], ["C", 0.3333, 0.6667, 0.4234], ["C", 0.3333, 0.1667, 0.4234], ["C", 0.5, 0.5, 0.4234], ["C", 0.6667, 0.8333, 0.4234], ["C", 0.5, 1.0, 0.4234], ["C", 0.6667, 0.3333, 0.4234], ["C", 0.8333, 0.6667, 0.4234], ["C", 0.8333, 0.1667, 0.4234], ["Si", 1.0, 0.5, 0.3817], ["Si", 0.1667, 0.8333, 0.3817], ["Si", 0.0, 0.0, 0.3817], ["Si", 0.1667, 0.3333, 0.3817], ["Si", 0.3333, 0.6667, 0.3817], ["Si", 0.3333, 0.1667, 0.3817], ["Si", 0.5, 0.5, 0.3817], ["Si", 0.6667, 0.8333, 0.3817], ["Si", 0.5, 1.0, 0.3817], ["Si", 0.6667, 0.3333, 0.3817], ["Si", 0.8333, 0.6667, 0.3817], ["Si", 0.8333, 0.1667, 0.3817], ["C", 0.1667, 0.6667, 0.3678], ["C", 0.3333, 0.0, 0.3678], ["C", 0.1667, 0.1667, 0.3678], ["C", 0.3333, 0.5, 0.3678], ["C", 0.5, 0.8333, 0.3678], ["C", 0.5, 0.3333, 0.3678], ["C", 0.6667, 0.6667, 0.3678], ["C", 0.8333, 0.0, 0.3678], ["C", 0.6667, 0.1667, 0.3678], ["C", 0.8333, 0.5, 0.3678], ["C", 0.0, 0.8333, 0.3678], ["C", 0.0, 0.3333, 0.3678], ["H", 0.1667, 0.6667, 0.3442], ["H", 0.3333, 0.0, 0.3442], ["H", 0.1667, 0.1667, 0.3442], ["H", 0.3333, 0.5, 0.3442], ["H", 0.5, 0.8333, 0.3442], ["H", 0.5, 0.3333, 0.3442], ["H", 0.6667, 0.6667, 0.3442], ["H", 0.8333, 0.0, 0.3442], ["H", 0.6667, 0.1667, 0.3442], ["H", 0.8333, 0.5, 0.3442], ["H", 0.0, 0.8333, 0.3442], ["H", 0.0, 0.3333, 0.3442], ["Si", 0.9998, 0.5042, 0.9999], ["Si", 0.1637, 0.8341, 0.002], ["Si", 0.9964, 0.9979, 0.9986], ["Si", 0.1644, 0.3351, 0.9999], ["Si", 0.3323, 0.671, 0.9988], ["Si", 0.3322, 0.1711, 0.0018], ["Si", 0.4957, 0.4976, 0.9989], ["Si", 0.6635, 0.8345, 0.9961], ["Si", 0.5034, 0.0051, 0.0001], ["Si", 0.6675, 0.3357, 0.0004], ["Si", 0.8296, 0.6659, 0.999], ["Si", 0.8341, 0.1704, 0.0002], ["C", 0.1669, 0.6682, 0.0143], ["C", 0.3349, 0.0038, 0.0139], ["C", 0.1629, 0.167, 0.0135], ["C", 0.3322, 0.5022, 0.0127], ["C", 0.5006, 0.8362, 0.0126], ["C", 0.5004, 0.3358, 0.0142], ["C", 0.6625, 0.6674, 0.0118], ["C", 0.83, 0.9994, 0.0122], ["C", 0.6671, 0.1695, 0.0142], ["C", 0.8324, 0.5022, 0.0138], ["C", 0.995, 0.8324, 0.014], ["C", 0.0002, 0.3364, 0.0138], ["Si", 0.1668, 0.6665, 0.0556], ["Si", 0.3341, 0.0007, 0.0556], ["Si", 0.1654, 0.1664, 0.0553], ["Si", 0.3333, 0.5006, 0.055], ["Si", 0.5006, 0.8338, 0.0548], ["Si", 0.5004, 0.3342, 0.0557], ["Si", 0.6658, 0.6672, 0.0545], ["Si", 0.8322, 0.9992, 0.0546], ["Si", 0.6667, 0.167, 0.0556], ["Si", 0.8333, 0.5007, 0.0553], ["Si", 0.9984, 0.8328, 0.0554], ["Si", 0.0002, 0.3339, 0.0553], ["C", 0.1667, 0.5, 0.0692], ["C", 0.3333, 0.8333, 0.0692], ["C", 0.1667, 1.0, 0.0692], ["C", 0.3333, 0.3333, 0.0692], ["C", 0.5, 0.6667, 0.0692], ["C", 0.5, 0.1667, 0.0692], ["C", 0.6667, 0.5, 0.0692], ["C", 0.8333, 0.8333, 0.0692], ["C", 0.6667, 1.0, 0.0692], ["C", 0.8333, 0.3333, 0.0692], ["C", 0.0, 0.6667, 0.0692], ["C", 0.0, 0.1667, 0.0692], ["Si", 0.1667, 0.5, 0.1109], ["Si", 0.3333, 0.8333, 0.1109], ["Si", 0.1667, 1.0, 0.1109], ["Si", 0.3333, 0.3333, 0.1109], ["Si", 0.5, 0.6667, 0.1109], ["Si", 0.5, 0.1667, 0.1109], ["Si", 0.6667, 0.5, 0.1109], ["Si", 0.8333, 0.8333, 0.1109], ["Si", 0.6667, 1.0, 0.1109], ["Si", 0.8333, 0.3333, 0.1109], ["Si", 0.0, 0.6667, 0.1109], ["Si", 0.0, 0.1667, 0.1109], ["C", 0.1667, 0.6667, 0.1248], ["C", 0.3333, 0.0, 0.1248], ["C", 0.1667, 0.1667, 0.1248], ["C", 0.3333, 0.5, 0.1248], ["C", 0.5, 0.8333, 0.1248], ["C", 0.5, 0.3333, 0.1248], ["C", 0.6667, 0.6667, 0.1248], ["C", 0.8333, 0.0, 0.1248], ["C", 0.6667, 0.1667, 0.1248], ["C", 0.8333, 0.5, 0.1248], ["C", 0.0, 0.8333, 0.1248], ["C", 0.0, 0.3333, 0.1248], ["Si", 0.1667, 0.6667, 0.1663], ["Si", 0.3333, 0.0, 0.1663], ["Si", 0.1667, 0.1667, 0.1663], ["Si", 0.3333, 0.5, 0.1663], ["Si", 0.5, 0.8333, 0.1663], ["Si", 0.5, 0.3333, 0.1663], ["Si", 0.6667, 0.6667, 0.1663], ["Si", 0.8333, 0.0, 0.1663], ["Si", 0.6667, 0.1667, 0.1663], ["Si", 0.8333, 0.5, 0.1663], ["Si", 0.0, 0.8333, 0.1663], ["Si", 0.0, 0.3333, 0.1663], ["C", 1.0, 0.5, 0.1801], ["C", 0.1667, 0.8333, 0.1801], ["C", 0.0, 0.0, 0.1801], ["C", 0.1667, 0.3333, 0.1801], ["C", 0.3333, 0.6667, 0.1801], ["C", 0.3333, 0.1667, 0.1801], ["C", 0.5, 0.5, 0.1801], ["C", 0.6667, 0.8333, 0.1801], ["C", 0.5, 1.0, 0.1801], ["C", 0.6667, 0.3333, 0.1801], ["C", 0.8333, 0.6667, 0.1801], ["C", 0.8333, 0.1667, 0.1801], ["Si", 1.0, 0.5, 0.2218], ["Si", 0.1667, 0.8333, 0.2218], ["Si", 0.0, 0.0, 0.2218], ["Si", 0.1667, 0.3333, 0.2218], ["Si", 0.3333, 0.6667, 0.2218], ["Si", 0.3333, 0.1667, 0.2218], ["Si", 0.5, 0.5, 0.2218], ["Si", 0.6667, 0.8333, 0.2218], ["Si", 0.5, 1.0, 0.2218], ["Si", 0.6667, 0.3333, 0.2218], ["Si", 0.8333, 0.6667, 0.2218], ["Si", 0.8333, 0.1667, 0.2218], ["C", 0.1667, 0.6667, 0.2357], ["C", 0.3333, 0.0, 0.2357], ["C", 0.1667, 0.1667, 0.2357], ["C", 0.3333, 0.5, 0.2357], ["C", 0.5, 0.8333, 0.2357], ["C", 0.5, 0.3333, 0.2357], ["C", 0.6667, 0.6667, 0.2357], ["C", 0.8333, 0.0, 0.2357], ["C", 0.6667, 0.1667, 0.2357], ["C", 0.8333, 0.5, 0.2357], ["C", 0.0, 0.8333, 0.2357], ["C", 0.0, 0.3333, 0.2357], ["H", 0.1667, 0.6667, 0.2592], ["H", 0.3333, 0.0, 0.2592], ["H", 0.1667, 0.1667, 0.2592], ["H", 0.3333, 0.5, 0.2592], ["H", 0.5, 0.8333, 0.2592], ["H", 0.5, 0.3333, 0.2592], ["H", 0.6667, 0.6667, 0.2592], ["H", 0.8333, 0.0, 0.2592], ["H", 0.6667, 0.1667, 0.2592], ["H", 0.8333, 0.5, 0.2592], ["H", 0.0, 0.8333, 0.2592], ["H", 0.0, 0.3333, 0.2592], ["O", 0.8441, 0.168, 0.6395], ["Mg", 0.3258, 0.0099, 0.7229], ["O", 0.3492, 0.8494, 0.6921], ["Hf", 0.9867, 0.3402, 0.6682], ["O", 0.6399, 0.3129, 0.9092], ["O", 0.0716, 0.2327, 0.8454], ["Mg", 0.331, 0.5134, 0.6637], ["Hf", 0.6993, 0.1905, 0.9339], ["O", 0.1654, 0.5007, 0.6888], ["Mg", 0.5046, 0.3283, 0.6625], ["Mg", 0.0041, 0.8358, 0.6595], ["O", 0.6536, 0.8312, 0.959], ["Hf", 0.6419, 0.4836, 0.933], ["Hf", 0.7788, 0.5703, 0.7873], ["O", 0.1674, 0.3376, 0.9631], ["O", 0.1571, 0.9936, 0.6889], ["O", 0.3136, 0.865, 0.9188], ["Hf", 0.4769, 0.8157, 0.9309], ["Mg", 0.7883, 0.0243, 0.8226], ["Mg", 0.5536, 0.6902, 0.833], ["O", 0.3243, 0.3497, 0.6895], ["O", 0.7226, 0.2036, 0.7415], ["O", 0.276, 0.1161, 0.9097], ["Hf", 0.2911, 0.2942, 0.9339], ["O", 0.862, 0.1824, 0.7936], ["Mg", 0.4671, 0.2445, 0.8842], ["O", 0.7198, 0.6608, 0.9102], ["O", 0.2882, 0.3414, 0.7862], ["O", 0.6686, 0.8366, 0.6398], ["Mg", 0.4716, 0.4973, 0.7707], ["O", 0.6243, 0.6209, 0.7992], ["Mg", 0.6602, 0.1641, 0.7002], ["O", 0.9073, 0.9854, 0.8988], ["Hf", 0.9651, 0.8275, 0.7215], ["O", 0.8149, 0.6576, 0.9625], ["O", 0.8259, 0.6687, 0.6399], ["O", 0.8376, 0.8384, 0.6875], ["O", 0.6475, 0.9105, 0.7587], ["O", 0.1267, 0.5634, 0.9101], ["O", 0.9387, 0.9904, 0.7477], ["O", 0.4559, 0.4018, 0.9079], ["O", 0.6437, 0.4923, 0.6896], ["O", 0.9943, 0.1693, 0.6868], ["O", 0.0924, 0.5158, 0.8467], ["O", 0.5131, 0.1052, 0.7993], ["Mg", 0.1083, 0.6882, 0.9385], ["Mg", 0.6599, 0.2614, 0.7771], ["Hf", 0.3492, 0.0438, 0.8255], ["O", 0.832, 0.3429, 0.6883], ["Mg", 0.1164, 0.693, 0.8304], ["O", 0.4827, 0.4718, 0.9622], ["Mg", 0.9129, 0.3355, 0.8269], ["O", 0.0044, 0.5134, 0.9642], ["Hf", 0.1688, 0.1696, 0.6709], ["O", 0.3307, 0.1762, 0.9653], ["O", 0.9992, 0.5063, 0.6402], ["O", 0.8354, 0.1863, 0.9646], ["O", 0.9978, 0.7123, 0.798], ["O", 0.4805, 0.1706, 0.6936], ["O", 0.332, 0.6728, 0.6396], ["O", 0.6707, 0.3539, 0.6394], ["Hf", 0.2688, 0.3167, 0.8292], ["Mg", 0.3262, 0.0063, 0.9496], ["O", 0.1344, 0.874, 0.8499], ["O", 0.0077, 0.0085, 0.6394], ["Mg", 0.3464, 0.0046, 0.664], ["O", 0.3761, 0.875, 0.7507], ["O", 0.4195, 0.0345, 0.8669], ["O", 0.5007, 0.5084, 0.6396], ["O", 0.8849, 0.2717, 0.9113], ["Hf", 0.9517, 0.1727, 0.8839], ["O", 0.5789, 0.8832, 0.8292], ["Mg", 0.1693, 0.6852, 0.6737], ["O", 0.6468, 0.9726, 0.6954], ["Mg", 0.8245, 0.5038, 0.6692], ["O", 0.9907, 0.6936, 0.6916], ["O", 0.333, 0.1975, 0.7395], ["O", 0.6129, 0.4153, 0.761], ["Mg", 0.4935, 0.9124, 0.7905], ["O", 0.1637, 0.3299, 0.9024], ["O", 0.3916, 0.2433, 0.8446], ["Hf", 0.8595, 0.1379, 0.7525], ["O", 0.5104, 0.0171, 0.9627], ["O", 0.4236, 0.7017, 0.8939], ["O", 0.8213, 0.6988, 0.7506], ["O", 0.03, 0.8027, 0.9139], ["O", 0.9875, 0.9852, 0.9628], ["Mg", 0.2371, 0.4355, 0.7233], ["O", 0.3377, 0.6831, 0.9627], ["Hf", 0.2322, 0.5299, 0.88], ["Mg", 0.7655, 0.8294, 0.7729], ["O", 0.8465, 0.891, 0.8116], ["O", 0.7949, 0.1493, 0.855], ["O", 0.4954, 0.0011, 0.6388], ["Mg", 0.519, 0.339, 0.7216], ["O", 0.1876, 0.0681, 0.8036], ["Mg", 0.8157, 0.0025, 0.6686], ["O", 0.3685, 0.5172, 0.8441], ["O", 0.1675, 0.3346, 0.6395], ["O", 0.1421, 0.9216, 0.747], ["O", 0.4971, 0.6842, 0.6869], ["O", 0.0796, 0.2699, 0.7454], ["Mg", 0.1884, 0.8089, 0.7729], ["O", 0.1658, 0.8415, 0.9668], ["O", 0.2933, 0.8374, 0.8094], ["O", 0.411, 0.6026, 0.7425], ["O", 0.3293, 0.1701, 0.64], ["O", 0.6159, 0.0066, 0.9097], ["O", 0.6692, 0.3367, 0.964], ["Hf", 0.4889, 0.81, 0.7256], ["Mg", 0.4973, 0.8479, 0.6623], ["Hf", 0.1636, 0.1409, 0.7625], ["O", 0.8, 0.4118, 0.8044], ["Hf", 0.6586, 0.6666, 0.6704], ["O", 0.1717, 0.8357, 0.6401], ["Mg", 0.5846, 0.9957, 0.8662], ["Hf", 0.8741, 0.8377, 0.9302], ["Mg", 0.0161, 0.8911, 0.8189], ["Mg", 0.0445, 0.3924, 0.9384], ["Hf", 0.2096, 0.9252, 0.8912]]}, "structure_after_r2scan": {"lattice_angstrom": [[9.228, 5.328, 0.0], [-9.228, 5.328, 0.0], [0.0, 0.0, 45.413]], "sites_fractional": [["Si", 0.0005, 0.5012, 0.6037], ["Si", 0.1691, 0.8327, 0.6037], ["Si", 0.0001, 0.0004, 0.6032], ["Si", 0.1663, 0.3325, 0.603], ["Si", 0.3328, 0.6675, 0.6038], ["Si", 0.3327, 0.1659, 0.603], ["Si", 0.4998, 0.4999, 0.6031], ["Si", 0.667, 0.833, 0.6033], ["Si", 0.5016, 0.001, 0.6035], ["Si", 0.6683, 0.3349, 0.6042], ["Si", 0.8314, 0.6643, 0.6032], ["Si", 0.8334, 0.1657, 0.6039], ["C", 0.1668, 0.6664, 0.5897], ["C", 0.3337, 0.0003, 0.5897], ["C", 0.1666, 0.1664, 0.5896], ["C", 0.333, 0.5001, 0.59], ["C", 0.5006, 0.8331, 0.5898], ["C", 0.4995, 0.3329, 0.5899], ["C", 0.6663, 0.6661, 0.5896], ["C", 0.8334, 0.9993, 0.5898], ["C", 0.6681, 0.1678, 0.5901], ["C", 0.8345, 0.5005, 0.5897], ["C", 0.0002, 0.8326, 0.5904], ["C", 0.0001, 0.3338, 0.5901], ["Si", 0.1666, 0.6665, 0.5481], ["Si", 0.3334, 0.0, 0.5481], ["Si", 0.1666, 0.1666, 0.5479], ["Si", 0.3332, 0.5001, 0.5481], ["Si", 0.5001, 0.8332, 0.5482], ["Si", 0.4998, 0.333, 0.5482], ["Si", 0.6665, 0.6665, 0.548], ["Si", 0.8331, 0.9998, 0.5481], ["Si", 0.667, 0.1669, 0.5484], ["Si", 0.8336, 0.5, 0.5481], ["Si", 0.0, 0.833, 0.5483], ["Si", 0.9998, 0.3335, 0.5482], ["C", 0.1667, 0.5, 0.5343], ["C", 0.3333, 0.8333, 0.5343], ["C", 0.1667, 1.0, 0.5343], ["C", 0.3333, 0.3333, 0.5343], ["C", 0.5, 0.6667, 0.5343], ["C", 0.5, 0.1667, 0.5343], ["C", 0.6667, 0.5, 0.5343], ["C", 0.8333, 0.8333, 0.5343], ["C", 0.6667, 1.0, 0.5343], ["C", 0.8333, 0.3333, 0.5343], ["C", 0.0, 0.6667, 0.5343], ["C", 0.0, 0.1667, 0.5343], ["Si", 0.1667, 0.5, 0.4926], ["Si", 0.3333, 0.8333, 0.4926], ["Si", 0.1667, 1.0, 0.4926], ["Si", 0.3333, 0.3333, 0.4926], ["Si", 0.5, 0.6667, 0.4926], ["Si", 0.5, 0.1667, 0.4926], ["Si", 0.6667, 0.5, 0.4926], ["Si", 0.8333, 0.8333, 0.4926], ["Si", 0.6667, 1.0, 0.4926], ["Si", 0.8333, 0.3333, 0.4926], ["Si", 0.0, 0.6667, 0.4926], ["Si", 0.0, 0.1667, 0.4926], ["C", 0.1667, 0.6667, 0.4787], ["C", 0.3333, 0.0, 0.4787], ["C", 0.1667, 0.1667, 0.4787], ["C", 0.3333, 0.5, 0.4787], ["C", 0.5, 0.8333, 0.4787], ["C", 0.5, 0.3333, 0.4787], ["C", 0.6667, 0.6667, 0.4787], ["C", 0.8333, 0.0, 0.4787], ["C", 0.6667, 0.1667, 0.4787], ["C", 0.8333, 0.5, 0.4787], ["C", 0.0, 0.8333, 0.4787], ["C", 0.0, 0.3333, 0.4787], ["Si", 0.1667, 0.6667, 0.4371], ["Si", 0.3333, 0.0, 0.4371], ["Si", 0.1667, 0.1667, 0.4371], ["Si", 0.3333, 0.5, 0.4371], ["Si", 0.5, 0.8333, 0.4371], ["Si", 0.5, 0.3333, 0.4371], ["Si", 0.6667, 0.6667, 0.4371], ["Si", 0.8333, 0.0, 0.4371], ["Si", 0.6667, 0.1667, 0.4371], ["Si", 0.8333, 0.5, 0.4371], ["Si", 0.0, 0.8333, 0.4371], ["Si", 0.0, 0.3333, 0.4371], ["C", 1.0, 0.5, 0.4234], ["C", 0.1667, 0.8333, 0.4234], ["C", 0.0, 0.0, 0.4234], ["C", 0.1667, 0.3333, 0.4234], ["C", 0.3333, 0.6667, 0.4234], ["C", 0.3333, 0.1667, 0.4234], ["C", 0.5, 0.5, 0.4234], ["C", 0.6667, 0.8333, 0.4234], ["C", 0.5, 1.0, 0.4234], ["C", 0.6667, 0.3333, 0.4234], ["C", 0.8333, 0.6667, 0.4234], ["C", 0.8333, 0.1667, 0.4234], ["Si", 1.0, 0.5, 0.3817], ["Si", 0.1667, 0.8333, 0.3817], ["Si", 0.0, 0.0, 0.3817], ["Si", 0.1667, 0.3333, 0.3817], ["Si", 0.3333, 0.6667, 0.3817], ["Si", 0.3333, 0.1667, 0.3817], ["Si", 0.5, 0.5, 0.3817], ["Si", 0.6667, 0.8333, 0.3817], ["Si", 0.5, 1.0, 0.3817], ["Si", 0.6667, 0.3333, 0.3817], ["Si", 0.8333, 0.6667, 0.3817], ["Si", 0.8333, 0.1667, 0.3817], ["C", 0.1667, 0.6667, 0.3678], ["C", 0.3333, 0.0, 0.3678], ["C", 0.1667, 0.1667, 0.3678], ["C", 0.3333, 0.5, 0.3678], ["C", 0.5, 0.8333, 0.3678], ["C", 0.5, 0.3333, 0.3678], ["C", 0.6667, 0.6667, 0.3678], ["C", 0.8333, 0.0, 0.3678], ["C", 0.6667, 0.1667, 0.3678], ["C", 0.8333, 0.5, 0.3678], ["C", 0.0, 0.8333, 0.3678], ["C", 0.0, 0.3333, 0.3678], ["H", 0.1667, 0.6667, 0.3442], ["H", 0.3333, 0.0, 0.3442], ["H", 0.1667, 0.1667, 0.3442], ["H", 0.3333, 0.5, 0.3442], ["H", 0.5, 0.8333, 0.3442], ["H", 0.5, 0.3333, 0.3442], ["H", 0.6667, 0.6667, 0.3442], ["H", 0.8333, 0.0, 0.3442], ["H", 0.6667, 0.1667, 0.3442], ["H", 0.8333, 0.5, 0.3442], ["H", 0.0, 0.8333, 0.3442], ["H", 0.0, 0.3333, 0.3442], ["Si", 0.0004, 0.5016, 0.0001], ["Si", 0.1641, 0.8323, 0.0019], ["Si", 0.9962, 0.9952, 0.9986], ["Si", 0.1657, 0.3326, 0.9999], ["Si", 0.3319, 0.6694, 0.9992], ["Si", 0.3325, 0.168, 0.0021], ["Si", 0.4968, 0.4954, 0.9989], ["Si", 0.663, 0.8316, 0.9971], ["Si", 0.5043, 0.003, 0.0003], ["Si", 0.6681, 0.3331, 0.0005], ["Si", 0.8304, 0.6636, 0.9994], ["Si", 0.835, 0.1691, 0.0005], ["C", 0.1666, 0.6666, 0.0145], ["C", 0.3352, 0.0014, 0.014], ["C", 0.1632, 0.1646, 0.0135], ["C", 0.333, 0.5008, 0.0125], ["C", 0.5002, 0.8341, 0.013], ["C", 0.5008, 0.3336, 0.0142], ["C", 0.6633, 0.6652, 0.0122], ["C", 0.8307, 0.9981, 0.0124], ["C", 0.6678, 0.1675, 0.0143], ["C", 0.8329, 0.4999, 0.0138], ["C", 0.9959, 0.8307, 0.014], ["C", 0.0015, 0.3346, 0.0139], ["Si", 0.1667, 0.6663, 0.0556], ["Si", 0.3341, 0.0002, 0.0556], ["Si", 0.1652, 0.1659, 0.0553], ["Si", 0.3334, 0.5004, 0.0549], ["Si", 0.5003, 0.8335, 0.0549], ["Si", 0.5005, 0.3338, 0.0556], ["Si", 0.6658, 0.6665, 0.0546], ["Si", 0.8325, 0.999, 0.0546], ["Si", 0.6667, 0.1667, 0.0556], ["Si", 0.8334, 0.5002, 0.0553], ["Si", 0.9985, 0.8325, 0.0553], ["Si", 0.0006, 0.3337, 0.0554], ["C", 0.1667, 0.5, 0.0692], ["C", 0.3333, 0.8333, 0.0692], ["C", 0.1667, 1.0, 0.0692], ["C", 0.3333, 0.3333, 0.0692], ["C", 0.5, 0.6667, 0.0692], ["C", 0.5, 0.1667, 0.0692], ["C", 0.6667, 0.5, 0.0692], ["C", 0.8333, 0.8333, 0.0692], ["C", 0.6667, 1.0, 0.0692], ["C", 0.8333, 0.3333, 0.0692], ["C", 0.0, 0.6667, 0.0692], ["C", 0.0, 0.1667, 0.0692], ["Si", 0.1667, 0.5, 0.1109], ["Si", 0.3333, 0.8333, 0.1109], ["Si", 0.1667, 1.0, 0.1109], ["Si", 0.3333, 0.3333, 0.1109], ["Si", 0.5, 0.6667, 0.1109], ["Si", 0.5, 0.1667, 0.1109], ["Si", 0.6667, 0.5, 0.1109], ["Si", 0.8333, 0.8333, 0.1109], ["Si", 0.6667, 1.0, 0.1109], ["Si", 0.8333, 0.3333, 0.1109], ["Si", 0.0, 0.6667, 0.1109], ["Si", 0.0, 0.1667, 0.1109], ["C", 0.1667, 0.6667, 0.1248], ["C", 0.3333, 0.0, 0.1248], ["C", 0.1667, 0.1667, 0.1248], ["C", 0.3333, 0.5, 0.1248], ["C", 0.5, 0.8333, 0.1248], ["C", 0.5, 0.3333, 0.1248], ["C", 0.6667, 0.6667, 0.1248], ["C", 0.8333, 0.0, 0.1248], ["C", 0.6667, 0.1667, 0.1248], ["C", 0.8333, 0.5, 0.1248], ["C", 0.0, 0.8333, 0.1248], ["C", 0.0, 0.3333, 0.1248], ["Si", 0.1667, 0.6667, 0.1663], ["Si", 0.3333, 0.0, 0.1663], ["Si", 0.1667, 0.1667, 0.1663], ["Si", 0.3333, 0.5, 0.1663], ["Si", 0.5, 0.8333, 0.1663], ["Si", 0.5, 0.3333, 0.1663], ["Si", 0.6667, 0.6667, 0.1663], ["Si", 0.8333, 0.0, 0.1663], ["Si", 0.6667, 0.1667, 0.1663], ["Si", 0.8333, 0.5, 0.1663], ["Si", 0.0, 0.8333, 0.1663], ["Si", 0.0, 0.3333, 0.1663], ["C", 1.0, 0.5, 0.1801], ["C", 0.1667, 0.8333, 0.1801], ["C", 0.0, 0.0, 0.1801], ["C", 0.1667, 0.3333, 0.1801], ["C", 0.3333, 0.6667, 0.1801], ["C", 0.3333, 0.1667, 0.1801], ["C", 0.5, 0.5, 0.1801], ["C", 0.6667, 0.8333, 0.1801], ["C", 0.5, 1.0, 0.1801], ["C", 0.6667, 0.3333, 0.1801], ["C", 0.8333, 0.6667, 0.1801], ["C", 0.8333, 0.1667, 0.1801], ["Si", 1.0, 0.5, 0.2218], ["Si", 0.1667, 0.8333, 0.2218], ["Si", 0.0, 0.0, 0.2218], ["Si", 0.1667, 0.3333, 0.2218], ["Si", 0.3333, 0.6667, 0.2218], ["Si", 0.3333, 0.1667, 0.2218], ["Si", 0.5, 0.5, 0.2218], ["Si", 0.6667, 0.8333, 0.2218], ["Si", 0.5, 1.0, 0.2218], ["Si", 0.6667, 0.3333, 0.2218], ["Si", 0.8333, 0.6667, 0.2218], ["Si", 0.8333, 0.1667, 0.2218], ["C", 0.1667, 0.6667, 0.2357], ["C", 0.3333, 0.0, 0.2357], ["C", 0.1667, 0.1667, 0.2357], ["C", 0.3333, 0.5, 0.2357], ["C", 0.5, 0.8333, 0.2357], ["C", 0.5, 0.3333, 0.2357], ["C", 0.6667, 0.6667, 0.2357], ["C", 0.8333, 0.0, 0.2357], ["C", 0.6667, 0.1667, 0.2357], ["C", 0.8333, 0.5, 0.2357], ["C", 0.0, 0.8333, 0.2357], ["C", 0.0, 0.3333, 0.2357], ["H", 0.1667, 0.6667, 0.2592], ["H", 0.3333, 0.0, 0.2592], ["H", 0.1667, 0.1667, 0.2592], ["H", 0.3333, 0.5, 0.2592], ["H", 0.5, 0.8333, 0.2592], ["H", 0.5, 0.3333, 0.2592], ["H", 0.6667, 0.6667, 0.2592], ["H", 0.8333, 0.0, 0.2592], ["H", 0.6667, 0.1667, 0.2592], ["H", 0.8333, 0.5, 0.2592], ["H", 0.0, 0.8333, 0.2592], ["H", 0.0, 0.3333, 0.2592], ["O", 0.8443, 0.1638, 0.6398], ["Mg", 0.3323, 0.9949, 0.7224], ["O", 0.3503, 0.844, 0.692], ["Hf", 0.9882, 0.3352, 0.6685], ["O", 0.6484, 0.3084, 0.909], ["O", 0.0789, 0.2146, 0.8453], ["Mg", 0.3319, 0.5065, 0.6635], ["Hf", 0.7021, 0.1827, 0.9337], ["O", 0.1675, 0.4933, 0.6893], ["Mg", 0.5043, 0.3218, 0.6627], ["Mg", 0.0041, 0.8294, 0.6595], ["O", 0.6479, 0.824, 0.9606], ["Hf", 0.647, 0.478, 0.9332], ["Hf", 0.7854, 0.5532, 0.7871], ["O", 0.1699, 0.3311, 0.9631], ["O", 0.1566, 0.9876, 0.6891], ["O", 0.3222, 0.8559, 0.9192], ["Hf", 0.4849, 0.8078, 0.9314], ["Mg", 0.7968, 0.0077, 0.8226], ["Mg", 0.5633, 0.674, 0.8334], ["O", 0.3248, 0.3402, 0.6895], ["O", 0.7284, 0.1867, 0.7412], ["O", 0.2851, 0.1043, 0.9105], ["Hf", 0.2953, 0.2865, 0.9344], ["O", 0.8708, 0.1644, 0.7931], ["Mg", 0.4732, 0.2355, 0.8845], ["O", 0.7293, 0.6552, 0.9101], ["O", 0.2971, 0.3265, 0.7862], ["O", 0.6684, 0.8306, 0.64], ["Mg", 0.4797, 0.4821, 0.7704], ["O", 0.6312, 0.6018, 0.7998], ["Mg", 0.6653, 0.1544, 0.6995], ["O", 0.9179, 0.9764, 0.899], ["Hf", 0.9705, 0.8154, 0.7212], ["O", 0.8161, 0.6532, 0.9629], ["O", 0.8261, 0.664, 0.6399], ["O", 0.839, 0.829, 0.6881], ["O", 0.6556, 0.894, 0.7587], ["O", 0.1362, 0.5495, 0.9109], ["O", 0.9468, 0.9766, 0.7481], ["O", 0.4607, 0.3923, 0.9084], ["O", 0.6452, 0.4858, 0.6899], ["O", 0.9934, 0.1628, 0.6873], ["O", 0.1014, 0.5003, 0.8473], ["O", 0.5244, 0.0896, 0.8003], ["Mg", 0.1365, 0.6823, 0.9402], ["Mg", 0.6672, 0.2446, 0.777], ["Hf", 0.357, 0.0284, 0.8255], ["O", 0.8342, 0.3379, 0.6888], ["Mg", 0.1244, 0.6771, 0.8304], ["O", 0.4856, 0.4685, 0.9622], ["Mg", 0.9195, 0.3181, 0.8266], ["O", 0.0083, 0.5082, 0.9645], ["Hf", 0.1675, 0.1623, 0.6709], ["O", 0.3311, 0.1696, 0.9657], ["O", 0.0, 0.5014, 0.6404], ["O", 0.8395, 0.1869, 0.9649], ["O", 0.0053, 0.6952, 0.7982], ["O", 0.4861, 0.1624, 0.693], ["O", 0.3312, 0.6675, 0.64], ["O", 0.6703, 0.3493, 0.6395], ["Hf", 0.2755, 0.3025, 0.829], ["Mg", 0.3298, 0.0024, 0.949], ["O", 0.1443, 0.8603, 0.8498], ["O", 0.005, 0.0023, 0.6397], ["Mg", 0.3473, 0.9988, 0.6636], ["O", 0.3836, 0.8603, 0.751], ["O", 0.4281, 0.0211, 0.8669], ["O", 0.5005, 0.5027, 0.6398], ["O", 0.8883, 0.2581, 0.9111], ["Hf", 0.9585, 0.1614, 0.8839], ["O", 0.5866, 0.8664, 0.8297], ["Mg", 0.1729, 0.6786, 0.6726], ["O", 0.6505, 0.9621, 0.6955], ["Mg", 0.8259, 0.4968, 0.6686], ["O", 0.9937, 0.6842, 0.691], ["O", 0.3436, 0.1833, 0.7399], ["O", 0.6207, 0.3991, 0.7609], ["Mg", 0.5014, 0.8959, 0.7909], ["O", 0.1691, 0.3155, 0.902], ["O", 0.3947, 0.2262, 0.8448], ["Hf", 0.8676, 0.1232, 0.7518], ["O", 0.5137, 0.0144, 0.963], ["O", 0.4311, 0.6872, 0.8952], ["O", 0.831, 0.6842, 0.7507], ["O", 0.0424, 0.7913, 0.9137], ["O", 0.9875, 0.9787, 0.9628], ["Mg", 0.2434, 0.4255, 0.723], ["O", 0.3331, 0.6829, 0.963], ["Hf", 0.2414, 0.5163, 0.8807], ["Mg", 0.7749, 0.8141, 0.7731], ["O", 0.8518, 0.8711, 0.8121], ["O", 0.8017, 0.1343, 0.8547], ["O", 0.4966, 0.9954, 0.6391], ["Mg", 0.529, 0.3267, 0.7216], ["O", 0.1957, 0.0509, 0.8028], ["Mg", 0.8187, 0.9946, 0.6679], ["O", 0.3773, 0.5008, 0.8449], ["O", 0.1673, 0.3296, 0.6397], ["O", 0.1486, 0.9048, 0.7463], ["O", 0.4975, 0.6749, 0.6871], ["O", 0.0886, 0.2577, 0.7455], ["Mg", 0.1953, 0.7944, 0.7729], ["O", 0.1686, 0.8387, 0.9667], ["O", 0.3012, 0.8214, 0.8094], ["O", 0.4186, 0.5905, 0.7431], ["O", 0.3289, 0.1648, 0.6401], ["O", 0.6211, 0.9973, 0.91], ["O", 0.6705, 0.3317, 0.9641], ["Hf", 0.4969, 0.7988, 0.7258], ["Mg", 0.4985, 0.8416, 0.6625], ["Hf", 0.1732, 0.128, 0.7622], ["O", 0.8084, 0.3952, 0.8043], ["Hf", 0.6601, 0.6591, 0.6703], ["O", 0.1723, 0.8327, 0.64], ["Mg", 0.5934, 0.983, 0.8661], ["Hf", 0.8913, 0.8274, 0.9298], ["Mg", 0.0241, 0.8747, 0.8187], ["Mg", 0.0405, 0.3794, 0.9393], ["Hf", 0.221, 0.9149, 0.891]]}, "definitions": "The barrier for holes is the channel's valence edge less the insulator's, and that for electrons is the insulator's conduction edge less the channel's. By our own rule, the glass's valence edge passes over one filled level for every 20 anions, which in oxides usually puts it 0.2 to 0.7 eV under the highest, and with nitrogen can put it further. Its conduction edge passes over up to as many empty levels that are spread over fewer than ten atoms.", "notes_on_the_results": {"known_limit": "Against 12 measured cases on GaN and SiC, ten of this method's conduction edges were within about 0.8 eV, as often high as low. MgO's was about 3 eV too low, and that of an oxide of Al and Ti 1.5 eV too high. So a change in the barrier for electrons between insulators was no better than predicting none. "}, "run_times": ["r²SCAN and HSE06 on the channel's crystal (8 atoms): 8 s on 16 vCPUs (Intel Xeon).", "melt, quench and vibrations of the glass with PET-MAD, 6 runs (113 atoms): 3,678 to 3,972 s each on 4 vCPUs (AMD EPYC).", "r²SCAN relaxation of the glass in the DFT code, 6 runs (113 atoms): 161 to 482 s each on 16 vCPUs (AMD EPYC, Intel Xeon).", "levels of the glass in the DFT code, once with HSE06 and twice with dielectric-dependent PBE0, 6 runs (113 atoms): 420 to 601 s each on 16 vCPUs (AMD EPYC).", "melt and quench of the insulator on the channel with PET-MAD, 10 runs (288 atoms): 984 to 3,039 s each on 16 vCPUs (AMD EPYC).", "r²SCAN relaxation of the stack in the DFT code, 10 runs (384 atoms): 205 to 358 s each on 16 vCPUs (AMD EPYC, Intel Xeon)."]}